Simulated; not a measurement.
{"material": "amorphous Nb₀.₉Hf₀.₁O₂.₄₅ on Ge", "family": "amorphous insulators on silicon, germanium and other cubic channels", "design": {"channel": "Ge", "host": "Nb", "guest": "Hf", "share": 0.1, "nitrogen": 0}, "what": "one periodic stack of amorphous Nb₀.₉Hf₀.₁O₂.₄₅ and Ge(001), with two interfaces", "formula": "Hf4Nb32Ge88O104", "method": "A stack is periodic, with two abrupt interfaces on Ge(001), and has no native oxide, interlayer, hydrogen or fixed charge. The insulator has just enough extra anions to take the electrons of the faces' cut bonds. The insulator was melted and quenched between the faces by the learned potential PET-MAD, with every mass set to 25 u, under restraints that keep the channel whole, its back bonds free of anions, the anions apart and the film unpolarised. Then r²SCAN relaxed it for up to about eight steps at one k-point, with the channel's inner planes held, and lined up the two sides by the potentials at their atoms. The insulator's edges are medians over 6 cells of the glass alone, which PET-MAD quenched and r²SCAN relaxed. They are from PBE0 with 1/ε∞ of exact exchange, in one snapshot of PET-MAD's zero-point and 300 K vibrations. The channel's edges are HSE06's at r²SCAN's lattice, with the valence edge raised as spin–orbit coupling raises r²SCAN's. The code is our DFT code, but for the channel's lattice and spin–orbit shift and the glass's ε∞, which are VASP's.", "check_against_measurements": {"summary": "This method failed its check, against internal photoemission from one group on 12 channels and photoemission from seven groups on silicon. Between channels, a change in the insulator's conduction edge over the channel's valence edge was 0.68 eV off (root mean square), where 0.5 was allowed and predicting no change gives 0.70. A change of insulator was 0.69 eV off for electrons, against 0.64, and 0.87 for holes, against 0.92. Without silica, both were about twice as far off as predicting no change. Against internal photoemission, the conduction edges of insulators other than silica lay 0.5 eV too low on silicon, on average, and 0.5 eV too high on germanium. Barriers for holes were 0.7 eV too high on average, and Al₂O₃'s and HfO₂'s on silicon 0.9 to 2.3 eV too high. Nine of the alloy channels weren't compared, SiGe among them. The channel's gap, which the barrier for electrons subtracts, is unchecked, as are the density, the permittivity and the bonds.", "properties": {}}, "caveats": ["The potential feels no long-range field, and it sets where the ions near the interface end up, and so the interface's dipole. Melting eight pairs again in r²SCAN moved their mean barriers by up to 0.7 eV, and the standard errors leave that out.", "A stack has a gap if r²SCAN gives it over 0.3 eV at its one k-point. The others are averaged in, and the mean is unsound if they are the majority.", "By our own rule, a cell is partly crystallised if its cations' strongest Bragg peak is over half a perfect crystal's. Glassy ones have 0.15 to 0.4 of it, and some lie between.", "The hybrid's gaps of these glasses can miss those of real films by about 2 eV either way. Silica's is 9.9 eV against a measured 8.9 (Afanas'ev and Stesmans, 2000)."], "this_stack": {"electron_barrier_ev": 1.163, "hole_barrier_ev": 3.574, "r2scan_gap_at_one_k_point_ev": 0.962}, "mean_of_all_stacks": {"electron_barrier_ev": 1.353, "hole_barrier_ev": 3.382, "percent_with_a_gap": 100.0}, "partly_crystallised": false, "strongest_bragg_peak_of_the_cations": 0.197, "mean_atom_of_the_channel_faces": {"bonds_to_insulator_anions": 2.062, "bonds_to_insulator_cations": 0.0, "bonds_along_the_face": 0.0, "share_with_under_four_bonds": 0.0}, "largest_force_left_ev_angstrom": 0.335, "quench_ps": 14.1, "structure_from_learned_potential": {"lattice_angstrom": [[11.361, 0.0, 0.0], [0.0, 11.361, 0.0], [0.0, 0.0, 40.46]], "sites_fractional": [["Ge", 0.9821, 0.9811, 0.3455], ["Ge", 0.2771, 0.2653, 0.3581], ["Ge", 0.9854, 0.4851, 0.3553], ["Ge", 0.271, 0.7607, 0.3513], ["Ge", 0.4829, 0.9636, 0.3485], ["Ge", 0.7801, 0.2715, 0.3543], ["Ge", 0.4792, 0.4841, 0.3518], ["Ge", 0.7668, 0.7658, 0.3439], ["Ge", 0.128, 0.3688, 0.321], ["Ge", 0.3773, 0.1253, 0.3198], ["Ge", 0.1325, 0.8709, 0.316], ["Ge", 0.3724, 0.6198, 0.3152], ["Ge", 0.6258, 0.3694, 0.32], ["Ge", 0.8776, 0.1343, 0.3148], ["Ge", 0.6211, 0.8691, 0.3108], ["Ge", 0.8845, 0.6166, 0.316], ["Ge", 0.006, 0.2541, 0.2814], ["Ge", 0.2521, 0.004, 0.2823], ["Ge", 0.0025, 0.7493, 0.2812], ["Ge", 0.2439, 0.4954, 0.2823], ["Ge", 0.5017, 0.2481, 0.283], ["Ge", 0.7502, 0.0049, 0.2806], ["Ge", 0.4948, 0.7429, 0.2793], ["Ge", 0.7475, 0.4971, 0.2827], ["Ge", 0.125, 0.125, 0.2457], ["Ge", 0.375, 0.375, 0.2457], ["Ge", 0.125, 0.625, 0.2457], ["Ge", 0.375, 0.875, 0.2457], ["Ge", 0.625, 0.125, 0.2457], ["Ge", 0.875, 0.375, 0.2457], ["Ge", 0.625, 0.625, 0.2457], ["Ge", 0.875, 0.875, 0.2457], ["Ge", 0.0, 0.0, 0.2106], ["Ge", 0.25, 0.25, 0.2106], ["Ge", 0.0, 0.5, 0.2106], ["Ge", 0.25, 0.75, 0.2106], ["Ge", 0.5, 0.0, 0.2106], ["Ge", 0.75, 0.25, 0.2106], ["Ge", 0.5, 0.5, 0.2106], ["Ge", 0.75, 0.75, 0.2106], ["Ge", 0.125, 0.375, 0.1755], ["Ge", 0.375, 0.125, 0.1755], ["Ge", 0.125, 0.875, 0.1755], ["Ge", 0.375, 0.625, 0.1755], ["Ge", 0.625, 0.375, 0.1755], ["Ge", 0.875, 0.125, 0.1755], ["Ge", 0.625, 0.875, 0.1755], ["Ge", 0.875, 0.625, 0.1755], ["Ge", 0.0, 0.25, 0.1404], ["Ge", 0.25, 0.0, 0.1404], ["Ge", 0.0, 0.75, 0.1404], ["Ge", 0.25, 0.5, 0.1404], ["Ge", 0.5, 0.25, 0.1404], ["Ge", 0.75, 0.0, 0.1404], ["Ge", 0.5, 0.75, 0.1404], ["Ge", 0.75, 0.5, 0.1404], ["Ge", 0.125, 0.125, 0.1053], ["Ge", 0.375, 0.375, 0.1053], ["Ge", 0.125, 0.625, 0.1053], ["Ge", 0.375, 0.875, 0.1053], ["Ge", 0.625, 0.125, 0.1053], ["Ge", 0.875, 0.375, 0.1053], ["Ge", 0.625, 0.625, 0.1053], ["Ge", 0.875, 0.875, 0.1053], ["Ge", 0.0009, 0.0007, 0.0691], ["Ge", 0.2506, 0.2489, 0.0694], ["Ge", 0.9992, 0.5011, 0.0681], ["Ge", 0.2448, 0.7529, 0.0691], ["Ge", 0.5002, 0.0029, 0.0704], ["Ge", 0.7517, 0.2501, 0.0695], ["Ge", 0.4958, 0.5034, 0.0731], ["Ge", 0.7552, 0.7482, 0.0707], ["Ge", 0.1249, 0.373, 0.0341], ["Ge", 0.3771, 0.1226, 0.0342], ["Ge", 0.1227, 0.8762, 0.032], ["Ge", 0.3732, 0.6228, 0.0381], ["Ge", 0.619, 0.3815, 0.0397], ["Ge", 0.8807, 0.1301, 0.0338], ["Ge", 0.6339, 0.8819, 0.0388], ["Ge", 0.873, 0.6274, 0.0325], ["Ge", 0.0267, 0.228, 0.998], ["Ge", 0.2418, 0.0157, 0.9971], ["Ge", 0.9728, 0.7751, 0.9968], ["Ge", 0.2737, 0.4798, 0.0022], ["Ge", 0.4869, 0.2753, 0.0039], ["Ge", 0.7691, 0.9862, 0.0011], ["Ge", 0.5059, 0.7531, 0.0094], ["Ge", 0.7116, 0.5229, 0.0034], ["O", 0.1373, 0.3277, 0.6221], ["Nb", 0.9013, 0.0959, 0.7722], ["O", 0.1795, 0.9962, 0.7328], ["O", 0.9439, 0.6474, 0.8694], ["Nb", 0.4973, 0.6331, 0.4291], ["O", 0.8677, 0.8828, 0.985], ["Nb", 0.1407, 0.5449, 0.8661], ["O", 0.7333, 0.6392, 0.8394], ["O", 0.1142, 0.5998, 0.752], ["Nb", 0.9407, 0.4162, 0.7766], ["O", 0.1384, 0.1281, 0.9877], ["Nb", 0.2607, 0.5445, 0.7363], ["O", 0.2593, 0.4779, 0.5028], ["O", 0.9918, 0.1408, 0.4508], ["O", 0.57, 0.5479, 0.4569], ["O", 0.2118, 0.7011, 0.3872], ["Nb", 0.1646, 0.3422, 0.5163], ["O", 0.2675, 0.1483, 0.7801], ["O", 0.767, 0.1089, 0.839], ["Nb", 0.2224, 0.9747, 0.7791], ["O", 0.418, 0.8002, 0.8321], ["Nb", 0.9128, 0.6238, 0.9164], ["O", 0.7069, 0.865, 0.8569], ["O", 0.0966, 0.3511, 0.7821], ["O", 0.037, 0.4467, 0.5031], ["Nb", 0.4024, 0.4718, 0.845], ["Nb", 0.1523, 0.2402, 0.5832], ["Nb", 0.9079, 0.1182, 0.4131], ["O", 0.4874, 0.0404, 0.9337], ["O", 0.3278, 0.6897, 0.5774], ["O", 0.1499, 0.0803, 0.5942], ["O", 0.1892, 0.3786, 0.8973], ["O", 0.9354, 0.2072, 0.8799], ["O", 0.2548, 0.9746, 0.8272], ["Nb", 0.8515, 0.5249, 0.8472], ["O", 0.8612, 0.8859, 0.3509], ["O", 0.1077, 0.8099, 0.5995], ["O", 0.383, 0.3749, 0.9878], ["O", 0.1607, 0.585, 0.6229], ["Nb", 0.6829, 0.9737, 0.8238], ["O", 0.7825, 0.982, 0.4278], ["O", 0.82, 0.7225, 0.7672], ["O", 0.4816, 0.5298, 0.939], ["O", 0.983, 0.2674, 0.9573], ["Nb", 0.7748, 0.2269, 0.8735], ["O", 0.1511, 0.687, 0.8436], ["O", 0.4639, 0.3922, 0.8805], ["O", 0.7632, 0.3664, 0.8515], ["O", 0.9237, 0.4457, 0.7358], ["Hf", 0.3566, 0.4232, 0.9208], ["O", 0.1304, 0.7236, 0.5324], ["O", 0.285, 0.6385, 0.7924], ["O", 0.9502, 0.5089, 0.9509], ["O", 0.1342, 0.203, 0.6915], ["O", 0.361, 0.4386, 0.6332], ["Nb", 0.1674, 0.655, 0.9533], ["Nb", 0.3036, 0.1072, 0.9144], ["O", 0.3823, 0.8599, 0.3658], ["Nb", 0.6624, 0.8898, 0.4118], ["O", 0.0708, 0.973, 0.6631], ["Nb", 0.8515, 0.3725, 0.9527], ["O", 0.7128, 0.7639, 0.3859], ["O", 0.1819, 0.2466, 0.4805], ["O", 0.0473, 0.2734, 0.5504], ["O", 0.0333, 0.5529, 0.3917], ["Hf", 0.4146, 0.8692, 0.9363], ["O", 0.2412, 0.4982, 0.9577], ["O", 0.1169, 0.8315, 0.7852], ["O", 0.0009, 0.0127, 0.3883], ["O", 0.5279, 0.0133, 0.8286], ["O", 0.8211, 0.3554, 0.9962], ["O", 0.6383, 0.1391, 0.8904], ["O", 0.4019, 0.3413, 0.8158], ["O", 0.7944, 0.4894, 0.7981], ["O", 0.8544, 0.4048, 0.3638], ["O", 0.7193, 0.0418, 0.9619], ["O", 0.0117, 0.7389, 0.9542], ["O", 0.8746, 0.2548, 0.7817], ["O", 0.5921, 0.6363, 0.8891], ["O", 0.9155, 0.975, 0.6053], ["O", 0.0129, 0.4237, 0.8604], ["O", 0.4963, 0.5967, 0.8276], ["Nb", 0.1805, 0.6668, 0.5793], ["O", 0.3029, 0.9314, 0.8967], ["O", 0.7122, 0.4958, 0.9594], ["Nb", 0.6141, 0.6264, 0.9359], ["O", 0.5727, 0.9881, 0.3848], ["O", 0.5692, 0.2482, 0.9673], ["O", 0.9922, 0.5613, 0.8092], ["O", 0.3362, 0.605, 0.4347], ["O", 0.6084, 0.6462, 0.9911], ["O", 0.825, 0.4963, 0.8975], ["O", 0.7692, 0.192, 0.3918], ["Hf", 0.4391, 0.7241, 0.7828], ["O", 0.7592, 0.2684, 0.9238], ["Nb", 0.0787, 0.0677, 0.7021], ["O", 0.2298, 0.4593, 0.8317], ["O", 0.2891, 0.7429, 0.9392], ["Nb", 0.1243, 0.6751, 0.7959], ["O", 0.1588, 0.6514, 0.9987], ["O", 0.3093, 0.5529, 0.8826], ["O", 0.3803, 0.1169, 0.8733], ["O", 0.4193, 0.8538, 0.9872], ["O", 0.3763, 0.3821, 0.3692], ["O", 0.3537, 0.8846, 0.7713], ["Nb", 0.3818, 0.9546, 0.855], ["O", 0.4998, 0.8525, 0.8856], ["O", 0.5587, 0.7985, 0.4373], ["O", 0.2408, 0.2019, 0.3966], ["O", 0.1099, 0.6417, 0.4604], ["O", 0.3046, 0.4069, 0.7589], ["O", 0.6127, 0.7939, 0.8046], ["O", 0.1008, 0.6037, 0.9106], ["Nb", 0.0595, 0.955, 0.6155], ["Nb", 0.7121, 0.6467, 0.7877], ["Nb", 0.0948, 0.2697, 0.8748], ["Nb", 0.6206, 0.1353, 0.9367], ["O", 0.356, 0.2497, 0.931], ["O", 0.2273, 0.4953, 0.6929], ["O", 0.2685, 0.282, 0.5533], ["O", 0.1746, 0.422, 0.4277], ["O", 0.039, 0.052, 0.7892], ["O", 0.773, 0.9926, 0.7829], ["O", 0.5616, 0.7759, 0.9427], ["O", 0.527, 0.5698, 0.3859], ["O", 0.1499, 0.1422, 0.903], ["O", 0.9978, 0.2497, 0.3975], ["Nb", 0.2193, 0.4566, 0.6457], ["O", 0.5757, 0.631, 0.7627], ["O", 0.1435, 0.5201, 0.5549], ["O", 0.1666, 0.2329, 0.8366], ["O", 0.7823, 0.7018, 0.93], ["O", 0.9314, 0.0872, 0.7265], ["Hf", 0.1292, 0.2552, 0.4311], ["Nb", 0.1329, 0.5854, 0.5085], ["Nb", 0.572, 0.7473, 0.8548], ["O", 0.2827, 0.9964, 0.955], ["Nb", 0.2508, 0.3022, 0.795], ["Nb", 0.1685, 0.5851, 0.4212], ["O", 0.3694, 0.6617, 0.7361]]}, "structure_after_r2scan": {"lattice_angstrom": [[11.361, 0.0, 0.0], [0.0, 11.361, 0.0], [0.0, 0.0, 40.46]], "sites_fractional": [["Ge", 0.9829, 0.9791, 0.3458], ["Ge", 0.2792, 0.2662, 0.3546], ["Ge", 0.9821, 0.4863, 0.3532], ["Ge", 0.2706, 0.7601, 0.3498], ["Ge", 0.4813, 0.9627, 0.347], ["Ge", 0.7828, 0.2729, 0.3531], ["Ge", 0.4812, 0.4803, 0.3492], ["Ge", 0.7656, 0.7671, 0.342], ["Ge", 0.1271, 0.3701, 0.3205], ["Ge", 0.3792, 0.1249, 0.3183], ["Ge", 0.1317, 0.8705, 0.3159], ["Ge", 0.373, 0.6187, 0.3148], ["Ge", 0.6279, 0.367, 0.3189], ["Ge", 0.8825, 0.1351, 0.3152], ["Ge", 0.6189, 0.869, 0.3099], ["Ge", 0.8825, 0.6176, 0.315], ["Ge", 0.0066, 0.2549, 0.2806], ["Ge", 0.2516, 0.0027, 0.2815], ["Ge", 0.0019, 0.7499, 0.2805], ["Ge", 0.2436, 0.4956, 0.2815], ["Ge", 0.5026, 0.2483, 0.2816], ["Ge", 0.7518, 0.0059, 0.2807], ["Ge", 0.4934, 0.7422, 0.2786], ["Ge", 0.7472, 0.4968, 0.2817], ["Ge", 0.125, 0.125, 0.2457], ["Ge", 0.375, 0.375, 0.2457], ["Ge", 0.125, 0.625, 0.2457], ["Ge", 0.375, 0.875, 0.2457], ["Ge", 0.625, 0.125, 0.2457], ["Ge", 0.875, 0.375, 0.2457], ["Ge", 0.625, 0.625, 0.2457], ["Ge", 0.875, 0.875, 0.2457], ["Ge", 0.0, 0.0, 0.2106], ["Ge", 0.25, 0.25, 0.2106], ["Ge", 0.0, 0.5, 0.2106], ["Ge", 0.25, 0.75, 0.2106], ["Ge", 0.5, 0.0, 0.2106], ["Ge", 0.75, 0.25, 0.2106], ["Ge", 0.5, 0.5, 0.2106], ["Ge", 0.75, 0.75, 0.2106], ["Ge", 0.125, 0.375, 0.1755], ["Ge", 0.375, 0.125, 0.1755], ["Ge", 0.125, 0.875, 0.1755], ["Ge", 0.375, 0.625, 0.1755], ["Ge", 0.625, 0.375, 0.1755], ["Ge", 0.875, 0.125, 0.1755], ["Ge", 0.625, 0.875, 0.1755], ["Ge", 0.875, 0.625, 0.1755], ["Ge", 0.0, 0.25, 0.1404], ["Ge", 0.25, 0.0, 0.1404], ["Ge", 0.0, 0.75, 0.1404], ["Ge", 0.25, 0.5, 0.1404], ["Ge", 0.5, 0.25, 0.1404], ["Ge", 0.75, 0.0, 0.1404], ["Ge", 0.5, 0.75, 0.1404], ["Ge", 0.75, 0.5, 0.1404], ["Ge", 0.125, 0.125, 0.1053], ["Ge", 0.375, 0.375, 0.1053], ["Ge", 0.125, 0.625, 0.1053], ["Ge", 0.375, 0.875, 0.1053], ["Ge", 0.625, 0.125, 0.1053], ["Ge", 0.875, 0.375, 0.1053], ["Ge", 0.625, 0.625, 0.1053], ["Ge", 0.875, 0.875, 0.1053], ["Ge", 0.0024, 0.9997, 0.069], ["Ge", 0.2512, 0.2472, 0.0691], ["Ge", 0.9989, 0.5006, 0.0683], ["Ge", 0.2451, 0.7512, 0.0686], ["Ge", 0.5008, 0.9999, 0.0708], ["Ge", 0.7517, 0.2495, 0.0703], ["Ge", 0.4936, 0.505, 0.0727], ["Ge", 0.7563, 0.745, 0.071], ["Ge", 0.1236, 0.3728, 0.0337], ["Ge", 0.3762, 0.1156, 0.0338], ["Ge", 0.1242, 0.8754, 0.0308], ["Ge", 0.3714, 0.6217, 0.0358], ["Ge", 0.6164, 0.3779, 0.0407], ["Ge", 0.8772, 0.1278, 0.0342], ["Ge", 0.6306, 0.8737, 0.0393], ["Ge", 0.8706, 0.6219, 0.032], ["Ge", 0.0245, 0.2257, 0.9993], ["Ge", 0.2397, 0.0162, 0.9955], ["Ge", 0.9737, 0.7695, 0.9981], ["Ge", 0.275, 0.4712, 0.0012], ["Ge", 0.4868, 0.2686, 0.0056], ["Ge", 0.7695, 0.9763, 0.004], ["Ge", 0.5073, 0.7488, 0.0074], ["Ge", 0.7183, 0.5044, 0.0035], ["O", 0.2175, 0.3449, 0.6119], ["Nb", 0.9229, 0.0728, 0.7728], ["O", 0.1981, 0.9688, 0.7296], ["O", 0.9393, 0.6181, 0.8716], ["Nb", 0.4997, 0.6179, 0.4262], ["O", 0.8673, 0.8762, 0.9863], ["Nb", 0.1171, 0.5536, 0.863], ["O", 0.7399, 0.6212, 0.8425], ["O", 0.1773, 0.5825, 0.7436], ["Nb", 0.9534, 0.3915, 0.7757], ["O", 0.1362, 0.129, 0.9874], ["Nb", 0.31, 0.517, 0.726], ["O", 0.2578, 0.4581, 0.4919], ["O", 0.9717, 0.1531, 0.4475], ["O", 0.5708, 0.5285, 0.4533], ["O", 0.2121, 0.7056, 0.3866], ["Nb", 0.1801, 0.3287, 0.5076], ["O", 0.2864, 0.1228, 0.7752], ["O", 0.7791, 0.0866, 0.8404], ["Nb", 0.244, 0.9395, 0.7749], ["O", 0.4359, 0.7883, 0.8315], ["Nb", 0.917, 0.6163, 0.9202], ["O", 0.7141, 0.85, 0.8586], ["O", 0.1101, 0.3235, 0.7697], ["O", 0.0414, 0.4428, 0.5056], ["Nb", 0.3807, 0.4884, 0.8372], ["Nb", 0.1973, 0.2403, 0.5767], ["Nb", 0.8923, 0.1099, 0.4109], ["O", 0.482, 0.0416, 0.9334], ["O", 0.316, 0.7709, 0.5615], ["O", 0.1733, 0.0867, 0.592], ["O", 0.1706, 0.3821, 0.8908], ["O", 0.9365, 0.2087, 0.8794], ["O", 0.2744, 0.9569, 0.8234], ["Nb", 0.832, 0.4879, 0.8538], ["O", 0.8528, 0.8943, 0.3444], ["O", 0.0937, 0.8212, 0.5948], ["O", 0.3778, 0.3613, 0.9898], ["O", 0.2167, 0.6138, 0.613], ["Nb", 0.6952, 0.9507, 0.8228], ["O", 0.7721, 0.9808, 0.4272], ["O", 0.8495, 0.7132, 0.7722], ["O", 0.4722, 0.5175, 0.9367], ["O", 0.9774, 0.2626, 0.9582], ["Nb", 0.772, 0.1996, 0.8744], ["O", 0.1279, 0.6871, 0.8382], ["O", 0.4416, 0.4017, 0.8728], ["O", 0.7344, 0.3447, 0.8565], ["O", 0.9009, 0.414, 0.737], ["Hf", 0.3442, 0.4307, 0.913], ["O", 0.0847, 0.7123, 0.5294], ["O", 0.3276, 0.6105, 0.7958], ["O", 0.9535, 0.5053, 0.9543], ["O", 0.1554, 0.1891, 0.695], ["O", 0.4325, 0.4816, 0.62], ["Nb", 0.1684, 0.6512, 0.9535], ["Nb", 0.3122, 0.1066, 0.911], ["O", 0.3799, 0.8608, 0.3642], ["Nb", 0.655, 0.884, 0.4114], ["O", 0.0786, 0.9802, 0.6594], ["Nb", 0.8513, 0.3666, 0.9506], ["O", 0.7183, 0.768, 0.3847], ["O", 0.1737, 0.2305, 0.4727], ["O", 0.0778, 0.2828, 0.5501], ["O", 0.0321, 0.5613, 0.3884], ["Hf", 0.4139, 0.8673, 0.9355], ["O", 0.2401, 0.4934, 0.9566], ["O", 0.1518, 0.7961, 0.779], ["O", 0.9898, 0.9962, 0.3895], ["O", 0.5432, 0.998, 0.827], ["O", 0.82, 0.3614, 0.9954], ["O", 0.6461, 0.108, 0.8921], ["O", 0.3809, 0.3507, 0.811], ["O", 0.8201, 0.4705, 0.8043], ["O", 0.8511, 0.4087, 0.3636], ["O", 0.7094, 0.027, 0.9651], ["O", 0.0066, 0.732, 0.9544], ["O", 0.899, 0.2275, 0.7873], ["O", 0.5912, 0.6232, 0.8899], ["O", 0.9278, 0.0127, 0.6013], ["O", 0.9951, 0.4206, 0.8502], ["O", 0.5148, 0.588, 0.8266], ["Nb", 0.1881, 0.7007, 0.5709], ["O", 0.3064, 0.9277, 0.8945], ["O", 0.7059, 0.4837, 0.9589], ["Nb", 0.6063, 0.6128, 0.9377], ["O", 0.5687, 0.983, 0.3841], ["O", 0.5658, 0.2398, 0.9682], ["O", 0.0226, 0.547, 0.789], ["O", 0.3382, 0.5821, 0.4288], ["O", 0.6065, 0.6343, 0.9903], ["O", 0.834, 0.4657, 0.9041], ["O", 0.7597, 0.1929, 0.3902], ["Hf", 0.4725, 0.7034, 0.7816], ["O", 0.7582, 0.2471, 0.9253], ["Nb", 0.0952, 0.0531, 0.7014], ["O", 0.202, 0.4794, 0.8259], ["O", 0.2896, 0.7405, 0.9395], ["Nb", 0.158, 0.6358, 0.7908], ["O", 0.1544, 0.6509, 0.9982], ["O", 0.2927, 0.562, 0.8767], ["O", 0.3955, 0.108, 0.8713], ["O", 0.4215, 0.856, 0.9863], ["O", 0.3757, 0.3826, 0.3672], ["O", 0.3827, 0.861, 0.7684], ["Nb", 0.3943, 0.9419, 0.8538], ["O", 0.5042, 0.8445, 0.8858], ["O", 0.5563, 0.7825, 0.4355], ["O", 0.2394, 0.197, 0.392], ["O", 0.1228, 0.636, 0.4586], ["O", 0.3276, 0.3726, 0.7483], ["O", 0.6348, 0.7793, 0.8048], ["O", 0.1005, 0.6038, 0.9103], ["Nb", 0.0668, 0.9708, 0.6117], ["Nb", 0.7424, 0.6312, 0.7908], ["Nb", 0.0941, 0.2617, 0.8681], ["Nb", 0.6235, 0.1262, 0.9391], ["O", 0.3469, 0.2577, 0.9254], ["O", 0.2911, 0.4968, 0.6801], ["O", 0.2944, 0.2602, 0.5398], ["O", 0.1568, 0.415, 0.4222], ["O", 0.0599, 0.0189, 0.7877], ["O", 0.7918, 0.9744, 0.7835], ["O", 0.554, 0.7636, 0.9431], ["O", 0.5376, 0.5642, 0.3827], ["O", 0.1608, 0.1409, 0.8945], ["O", 0.9914, 0.2296, 0.3895], ["Nb", 0.2894, 0.4844, 0.6322], ["O", 0.615, 0.6128, 0.7634], ["O", 0.2087, 0.5461, 0.5473], ["O", 0.1662, 0.2365, 0.8289], ["O", 0.7776, 0.6846, 0.9291], ["O", 0.9508, 0.0728, 0.7269], ["Hf", 0.1174, 0.2484, 0.4235], ["Nb", 0.1315, 0.5781, 0.5062], ["Nb", 0.5814, 0.7334, 0.8558], ["O", 0.2782, 0.9982, 0.9528], ["Nb", 0.2589, 0.2766, 0.7847], ["Nb", 0.1702, 0.5808, 0.4179], ["O", 0.4159, 0.6311, 0.736]]}, "definitions": "The barrier for holes is the channel's valence edge less the insulator's, and that for electrons is the insulator's conduction edge less the channel's. By our own rule, the glass's valence edge passes over one filled level for every 20 anions, which in oxides usually puts it 0.2 to 0.7 eV under the highest, and with nitrogen can put it further. Its conduction edge passes over up to as many empty levels that are spread over fewer than ten atoms.", "run_times": ["r²SCAN and HSE06 on the channel's crystal in our DFT code (8 atoms): 44 s on 16 vCPUs (Intel Xeon).", "melt, quench and vibrations of the glass with PET-MAD, 6 runs (100 atoms): 1,700 to 2,120 s each on 4 vCPUs (AMD EPYC).", "r²SCAN relaxation of the glass in our DFT code, 6 runs (100 atoms): 446 to 1,122 s each on 16 vCPUs (AMD EPYC, Intel Xeon).", "levels of the glass in our DFT code, once with HSE06 and twice with dielectric-dependent PBE0, 6 runs (100 atoms): 338 to 763 s each on 16 vCPUs (AMD EPYC, Intel Xeon).", "melt and quench of the insulator on the channel with PET-MAD, 10 runs (228 atoms): 1,002 to 1,416 s each on 16 vCPUs (AMD EPYC).", "r²SCAN relaxation of the stack in our DFT code, 10 runs (228 atoms): 453 to 1,365 s each on 16 vCPUs (AMD EPYC, Intel Xeon)."]}